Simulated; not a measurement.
{"formula": "ZrB12", "space_group": "Fm-3m", "property": "relaxed structure and ground state", "method": {"name": "r²SCAN", "program": "VASP 6.6.1", "in_general": "The crystal is relaxed with density functional theory in VASP, a plane-wave PAW code, using r²SCAN, a meta-GGA functional, with spin. DFT starts from a learned potential's guess (PET-MAD or PET-OMat) where that lies near the starting structure, and from the starting structure too where the guess goes far. A few collinear magnetic orders are tried wherever a moment survives, and the relaxation keeps the starting symmetry unless such an order lowers it. All this is at 0 K, for perfectly ordered crystals, without zero-point energy, spin–orbit coupling, a Hubbard U or long-range dispersion forces. VASP gives the energies, forces and stresses, and our own optimiser moves the atoms and the cell, with the stress corrected for the finite cutoff."}, "values": {"volume_Å3_per_atom": 7.77, "density_g_per_cm3": 3.63, "formation_energy_eV_per_atom": -0.232, "cohesive_energy_eV_per_atom": 6.36, "band_gap_eV": 0.0, "magnetic_order": "none"}, "structure": {"cell": {"a": 7.392}, "sites": [["Zr", "4a", 0, 0, 0], ["B", "48i", 0.5, 0.1696, 0.1696]], "relaxed_in": "r²SCAN", "starting_structure": "a measured one from the Crystallography Open Database", "before_relaxation": {"space_group": "Fm-3m", "cell": {"a": 7.408}, "sites": [["Zr", "4a", 0, 0, 0], ["B", "48i", 0.5, 0.1698, 0.1698]]}}, "measured": ["Measured at 293 K: a = 7.408 Å (Zeitschrift für Kristallographie - New Crystal Structures 217, 301, 2002; COD 8100741). The relaxed volume is 0.7% smaller. In the measured cell, the relaxed fractional coordinates put every atom within 0.01 Å of its measured place."], "notes_on_the_results": {"notes": ["Relaxed ZrB₁₂: space group Fm-3m, 13 atoms in the primitive cell, 7.77 Å³ per atom, 3.63 g/cm³", "Neighbours: Zr has 24 B at 2.75 Å. B has 5 B (1 at 1.68 and 4 at 1.77 Å) and 2 Zr at 2.75 Å.", "Formation energy: −0.232 eV per atom, from ω-Zr (space group P6/mmm, lower in r²SCAN than its usual form) and α-rhombohedral B (space group R-3m).", "Magnetism: no moments survive from a start with parallel spins.", "Band gap (r²SCAN): none, so it is a metal. The density of states at the Fermi level, averaged over about 0.1 eV, is 0.09 per eV per atom."]}, "run_times": {"this_calculation": ["VASP, r²SCAN single point, 2 runs (13 atoms): 51 s (4×4×4 k-mesh, spin-polarised, light settings) and 58 s (432 k-points) on 4 vCPUs (AMD EPYC).", "The learned potential PET-OMat, finite-difference Hessian to precondition DFT's relaxation (13 atoms): 13 s on 4 vCPUs (AMD EPYC).", "VASP, r²SCAN relaxation (13 atoms, 6×6×6 k-mesh, 2 steps): 85 s on 4 vCPUs (AMD EPYC).", "VASP, r²SCAN single point with band energies (13 atoms, 432 k-points, bands at 45 k-points): 92 s on 4 vCPUs (AMD EPYC).", "Together these used 20 vCPU-minutes."]}}